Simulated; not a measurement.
{"formula": "Mn4NiPd5", "space_group": "C2/m", "property": "Bader charges", "method": {"name": "r²SCAN, with Bader's analysis of the density", "program": "our DFT code", "known_error": "In our tests on over 100 crystals, our DFT code's and VASP's mean charges of an element differed by 0.01 e in the median, and by about 0.3 e at most, in perchlorates, where our DFT code's match a calculation with all the electrons."}, "notes": ["Sites are numbered by element in the order of the structure's list, and are given only where an element's atoms differ by 0.05 e or more.", "A Bader charge is not an oxidation state: in a salt it's usually smaller, and in an alloy it also counts how the atoms share the space.", "Our own script averages the atoms' charges, and gives any maximum of the density on a bond between two like atoms of a non-metal or metalloid to those atoms.", "Electrons between the atoms, as in an electride, count as an atom's unless the density has a maximum there.", "The remaining notes are on the crystal's structure and ground state.", "r²SCAN can give a metal moments that are too large, or that the real one lacks, and can choose the wrong order.", "r²SCAN's large moments on Mn made several metals' volumes over 5% too large in our tests."], "values": {"mean_charges_e": {"Mn": 0.81, "Ni": -0.19, "Pd": -0.61}, "charges_of_unlike_sites_e": {"Mn1": 0.78, "Mn2": 0.83, "Pd1": -0.46, "Pd2": -0.64, "Pd3": -0.65}, "mean_basin_volumes_Å3": {"Mn": 11.2, "Ni": 13.0, "Pd": 17.0}}, "structure": {"cell": {"a": 13.89, "b": 3.953, "c": 5.374, "beta": 104.08}, "sites": [["Mn", "4i", 0.196, 0, 0.1078], ["Mn", "4i", 0.4066, 0, 0.6875], ["Ni", "2a", 0, 0, 0], ["Pd", "2c", 0, 0, 0.5], ["Pd", "4i", 0.2038, 0, 0.6126], ["Pd", "4i", 0.3977, 0, 0.1726]], "relaxed_in": "r²SCAN", "starting_structure": "a calculated one from the Alexandria database"}, "ground_state": {"method": "r²SCAN", "program": "our DFT code", "energy_above_hull_meV_per_atom": 51, "magnetic_order": "antiferromagnetic"}, "run_times": {"this_property": ["Our DFT code, r²SCAN single point with Bader charges (20 atoms, 324 k-points, spin-polarised): 1.7 min on 16 vCPUs (Intel Xeon)."]}}